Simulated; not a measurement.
{"formula": "CrPd7Cu4", "space_group": "C2/m", "property": "magnetic ground state among collinear orders", "method": {"name": "r²SCAN", "program": "dft", "known_error": "On metals of V to Ni other than oxides and halides in our tests, it told rightly whether a magnet has a net moment or is an antiferromagnet in 82 of 96, made strong magnets' net moments 14% too large on average, and gave moments to 13 of 22 that have no magnetic order. Its competing phases and elements may have used any of our builds. Put on one zero, their energies agreed within 0.13 meV per atom in nine of ten, but about one magnetic run in fifty ended in another state."}, "notes": ["The moments are spins alone, and a site's is that within a sphere whose radius is about 0.4 of its atom's shortest bond.", "r²SCAN puts the magnetic metals Cr, Fe and Co too low in energy beside many of their compounds, so one that has been made can seem unstable, most of all where that element is among its competing phases.", "Plain r²SCAN's moments in the antiferromagnetic metals that we tested were about right where the measured ones are large, but 1 to 2 μB too high where those are about 2 μB or less. Plain r²SCAN also gives moments, small or large, to many metals that have no magnetic order."], "caution": "Some of these results are doubtful; see the notes after them.", "structure": {"cell": {"a": 7.25, "b": 4.359, "c": 10.512, "beta": 93.19}, "sites": [["Cr", "2a", 0, 0, 0], ["Pd", "2c", 0, 0, 0.5], ["Pd", "4i", 0.0006, 0, 0.2409], ["Pd", "4i", 0.3328, 0, 0.9166], ["Pd", "4i", 0.3358, 0, 0.6518], ["Cu", "4i", 0.3308, 0, 0.4077], ["Cu", "4i", 0.3349, 0, 0.1694]], "relaxed_in": "r²SCAN", "starting_structure": "a calculated one from the Alexandria database"}, "values": {"magnetic_order": "antiferromagnetic", "kind_of_order_is_decided_in_this_method": true, "net_moment_μB_per_formula_unit": 0.0, "site_moments_μB": {"Cr": [3.12, -3.12]}, "list_of_orders": [{"order": "the ground state's order (spins opposed in 2/3 of the Cr–Cr pairs at 4.27 Å, 2/3 at 7.40 Å and all at 10.50 Å)", "energy_meV_per_magnetic_atom": -45}, {"order": "spins opposed in 2/3 of the Cr–Cr pairs at 4.27 Å, 2/3 at 7.40 Å and none at 10.50 Å", "energy_meV_per_magnetic_atom": -38}, {"order": "spins opposed in 2/3 of the Cr–Cr pairs at 4.27 Å, 1/3 at 7.40 Å and all at 10.50 Å", "energy_meV_per_magnetic_atom": -37}, {"order": "spins opposed in none of the Cr–Cr pairs at 4.27 Å, none at 7.40 Å and all at 10.50 Å", "energy_meV_per_magnetic_atom": -2.6}, {"order": "parallel spins", "energy_meV_per_magnetic_atom": 0}]}, "ground_state": {"method": "r²SCAN", "program": "dft", "energy_above_hull_meV_per_atom": 58}, "notes_on_the_results": {"notes": ["By their coarse meshes of k-points, the list's energies can be several meV off.", "The crystal's relaxation began in space group P-3m1 with 12 atoms in the primitive cell, and didn't keep that symmetry.", "Spins are opposed in all of the Cr–Cr pairs at 4.23 Å and in none at 4.36 Å.", "This is the lowest state found from five collinear starts. The list's distances and energies, per Cr, are from rougher runs with fewer k-points, on the structure to which parallel spins first relaxed. With the two compared states relaxed and with the full k-points, this state lies 35 meV per Cr below parallel spins.", "Parallel spins gain 19.9 meV per Cr by a distortion that changes the crystal's symmetry, to which an opposed order led, and the comparison allows for that."]}}